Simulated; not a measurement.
{"formula": "Sn3Te2S", "space_group": "Immm", "property": "surface energy and work function", "of": {"face": "(0 1 1)", "termination": "half a plane of S, with Sn at 0.84 Å beneath it as cut"}, "method": {"name": "r²SCAN+rVV10 on a slab", "program": "dft", "known_error": "In our r²SCAN tests, work functions were 0.2 eV too low on average and up to 0.7 (37 faces of 16 crystals), and five elements' mean surface energies within 21% of measurement; compounds' are untested."}, "notes": ["The surface stress is rough: in our test on one face of a metal, it went from 0.8 to 1.9 N/m with the mesh and the thickness.", "The cut leaves half of one plane on each side, and a face that ends in a whole plane can have very different values.", "The cut breaks 9.6 Sn–S (2.91 to 3.10 Å) and 6.4 Sn–Te (3.11 Å) bonds per nm², for the two new faces together.", "The slab is bare and stoichiometric. A learned potential (PET-OMat) chose its cut and starting positions, from which r²SCAN+rVV10 relaxed it, with its middle held. A reconstruction may have been missed, and no other thickness was tried.", "The values leave out spin–orbit coupling.", "The remaining notes are on the crystal's structure and ground state.", "The ground state's two gaps alone don't show whether spin–orbit coupling has inverted the bands."], "caution": "Some of these results are doubtful; see the notes after them.", "values": {"surface_energy_J_per_m2": 0.32, "work_function_eV": null, "tensile_surface_stress_averaged_over_directions_N_per_m": -0.3, "outer_atoms_move_out_from_slab_middle_A": {"S": -0.46}}, "structure": {"cell": {"a": 4.342, "b": 6.194, "c": 13.003}, "sites": [["Sn", "2a", 0, 0, 0], ["Sn", "4i", 0, 0, 0.3506], ["Te", "4j", 0.5, 0, 0.1737], ["S", "2d", 0.5, 0, 0.5]], "relaxed_in": "r²SCAN+rVV10", "starting_structure": "a calculated one from the Alexandria database", "slab": {"atoms": 36, "thickness_A": 16.8, "surface_cell": {"a": 7.52, "b": 8.68, "gamma": 106.8}}}, "ground_state": {"method": "r²SCAN+rVV10", "program": "dft", "energy_above_hull_meV_per_atom": 71, "magnetic_order": "none"}, "notes_on_the_results": {"notes": ["The crystal has next to no gap, but the slab has one of 0.30 eV, and its Fermi level is taken at the middle of that. So its levels are unreliable, and aren't given as values.", "Relaxed in a learned potential, the crystal itself gains a little by distorting, which may have lowered this surface energy by up to 0.02 J/m².", "The atoms of so soft a crystal can stay where the learned potential left them, with forces under the limit, so the outer atoms' moves are unsure.", "Another cut of this face gives 0.27 J/m².", "The remaining notes are on the crystal's structure and ground state.", "The ground state's bands, in r²SCAN+rVV10, touch or overlap only slightly, and that functional can close a real gap."]}, "run_times": {"this_property": ["The learned potential PET-OMat, first guess at the structure, which DFT may not use (6 atoms): 6 s on 4 vCPUs (AMD EPYC).", "The learned potential PET-OMat, screening and relaxations of candidate slabs, 4 runs (at most 128 atoms): from 30 s (1 face) to 2.8 min (14 faces) on 16 vCPUs, summing to 5.2 min.", "r²SCAN+rVV10 relaxation in a fixed cell, 7 runs (cell with vacuum): from 34 s (12 atoms, 54 k-points, 6 steps) to 6.0 min (48 atoms, 20 k-points, 6 steps) on 16 vCPUs (Intel Xeon), summing to 15 min.", "r²SCAN+rVV10 single point, 13 runs: from 13 s (12 atoms, 117 k-points, cell with vacuum) to 3.7 min (48 atoms, 40 k-points, cell with vacuum) on 16 vCPUs, summing to 16 min.", "r²SCAN+rVV10 single point with band energies, 6 runs (cell with vacuum): from 17 s (12 atoms, 117 k-points, bands at 26 k-points) to 1.8 min (36 atoms, 52 k-points, bands at 21 k-points) on 16 vCPUs (Intel Xeon), summing to 7.7 min.", "Together these used 12 vCPU-hours.", "These runs were for 7 cuts of its faces together."]}}